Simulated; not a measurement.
{"material": "amorphous Ge₄₃Te₃₃Se₂₄", "nominal_atomic_percent": {"Ge": 43.0, "Se": 24.0, "Te": 33.0}, "how_its_cells_were_made": "A learned potential (a NEP) cooled 6 melts of about 100 atoms (starting temperature 1200 K) at 0.7 K/ps, under 0.3 GPa, and another, PET-MAD, annealed them. VASP, in r²SCAN+rVV10 without spin, then relaxed each glass's atoms and volume at 0 K. The melts were cooled under a load, which was chosen to bring six trial glasses near their measured densities. So fast a quench leaves more disorder than a real glass has, and the composition may really crystallise or unmix.", "cell": "Number 6 of 6. One cell's values scatter about the glass's.", "atoms_in_the_cell": {"Ge": 43, "Se": 24, "Te": 33}, "structure": {"method": "A learned potential's quench, last relaxed in r²SCAN+rVV10 by our DFT code.", "cubic_cell_side_angstrom": 14.349, "positions_angstrom": {"Ge": [[1.08, 13.85, 10.62], [13.21, 2.69, 5.6], [9.26, 5.19, 1.31], [2.56, 4.56, 6.18], [9.41, 9.2, 13.31], [13.11, 7.11, 11.3], [1.87, 0.26, 7.04], [13.63, 2.57, 3.13], [1.46, 8.93, 8.09], [6.53, 13.01, 11.85], [6.43, 3.46, 2.51], [2.67, 13.23, 4.14], [3.66, 7.73, 0.94], [0.14, 10.69, 11.25], [7.09, 6.6, 12.21], [7.99, 13.12, 9.82], [14.16, 3.98, 14.28], [9.54, 0.69, 9.88], [0.4, 3.35, 8.97], [2.95, 4.22, 0.11], [6.96, 8.09, 3.67], [11.84, 9.8, 8.98], [6.27, 8.64, 7.54], [9.74, 1.73, 3.63], [5.8, 0.14, 3.27], [9.58, 8.63, 5.86], [8.05, 5.23, 5.8], [1.88, 5.14, 10.04], [0.88, 6.52, 2.65], [12.3, 2.28, 11.59], [4.09, 10.85, 9.88], [6.35, 2.62, 12.97], [4.18, 4.72, 11.05], [8.77, 3.09, 10.2], [12.16, 12.05, 2.4], [10.92, 6.09, 12.29], [4.29, 11.47, 1.51], [1.21, 9.98, 3.56], [11.85, 0.93, 2.74], [9.53, 12.06, 6.94], [8.0, 0.92, 6.83], [5.98, 10.75, 12.9], [9.17, 12.7, 1.09]], "Se": [[10.11, 10.87, 2.5], [9.35, 7.32, 3.89], [12.53, 13.54, 4.24], [0.92, 6.32, 11.95], [4.54, 5.78, 13.18], [7.51, 0.46, 13.05], [6.6, 13.62, 7.93], [4.84, 12.96, 5.0], [11.84, 3.08, 13.79], [1.16, 7.78, 0.66], [6.43, 12.41, 1.54], [11.46, 0.09, 11.18], [3.7, 10.59, 13.71], [1.93, 1.03, 4.68], [0.64, 7.89, 4.62], [1.15, 11.67, 5.22], [4.65, 2.36, 11.26], [8.53, 2.48, 1.71], [2.58, 13.08, 1.78], [5.98, 9.68, 10.74], [9.27, 11.19, 9.23], [12.89, 9.3, 12.32], [6.78, 5.74, 1.88], [10.26, 0.28, 7.57]], "Te": [[5.6, 2.82, 4.78], [8.3, 14.03, 4.43], [9.37, 6.77, 7.64], [10.63, 3.51, 5.32], [4.78, 2.27, 0.78], [11.68, 10.19, 6.25], [2.96, 6.59, 8.06], [7.11, 8.98, 0.13], [10.94, 7.6, 0.32], [3.82, 9.48, 3.21], [1.0, 1.93, 1.35], [9.77, 11.71, 12.93], [14.18, 4.95, 6.35], [7.45, 10.2, 5.58], [9.34, 7.93, 11.0], [6.28, 5.73, 9.73], [3.27, 5.41, 2.61], [11.79, 13.95, 0.53], [7.23, 3.37, 7.92], [13.25, 7.44, 8.75], [0.61, 2.09, 11.58], [2.25, 9.14, 10.77], [4.03, 10.37, 7.34], [0.46, 12.64, 12.88], [13.87, 11.68, 8.92], [4.09, 13.38, 10.67], [13.6, 0.81, 7.38], [13.9, 10.27, 1.58], [11.36, 3.97, 9.8], [2.87, 2.59, 8.12], [5.67, 6.67, 5.67], [12.98, 5.07, 2.33], [8.73, 4.45, 13.02]]}}, "density": {"method": "The volume that VASP's r²SCAN+rVV10 gave after the learned potential's quench.", "known_error": "It was about 4% under the measured density in 32 chalcogenide glasses and films.", "g_per_cm3": 5.19}, "thermal_conductivity": {"method": "Calculated by the harmonic theory of Allen and Feldman, in r²SCAN+rVV10 without spin, by our plane-wave PAW DFT code. That relaxed the cell's atoms again at its volume, to 0.003 eV/Å, and found its force constants by perturbation theory, at 300 eV and Γ. They were interpolated to 4×4×4 wavevectors. The long-ranged forces of the Born charges are left out in this cell, where the filled and empty levels at that k-point, which may be a defect's, lie within 0.5 eV, and the levels there are smeared by 0.05 eV. A mode's diffusivity sums its couplings to the others by the heat flux, and we gave that sum's delta function a Gaussian's standard deviation of 0.35 meV, which is four spacings of the lower half of the modes. The modes have Bose–Einstein statistics, and the structure is frozen at every temperature. Anharmonicity, the long free paths of sound waves, any electrons' heat and a film's interfaces are left out.", "known_error": "It usually reads low, and it failed its check on changes. For about 35 chalcogenide glasses and films at room temperature, it gave a median of about 0.75 of the measured value, and 0.6 to 1.15 for eight in ten. Most bulk selenides read about 0.7, as did Ge₂Sb₂Te₅, the best-measured film, while one laboratory's films and two Te-rich glasses mostly read high. It followed the changes among bulk Ge–Ga–Se glasses, but among like tellurides it did worse than assuming none. Other temperatures are unchecked, and many such glasses soften or crystallise below 600 K.", "at_300_k_w_per_m_k": 0.156, "along_x_y_and_z_at_300_k_w_per_m_k": [0.165, 0.173, 0.131], "by_temperature_w_per_m_k": {"100 K": 0.144, "150 K": 0.151, "200 K": 0.154, "250 K": 0.155, "300 K": 0.156, "400 K": 0.157, "500 K": 0.157, "600 K": 0.157}}, "run_times": ["r²SCAN+rVV10 relaxation, perturbation theory and Allen–Feldman sums in our DFT code (100 atoms): 1,055 s on 16 vCPUs (AMD EPYC)."]}